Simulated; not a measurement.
{"formula": "CdBeS2", "space_group": "Pmc2_1", "property": "electronic permittivity and Born charges", "method": {"name": "HSE06 perturbation theory, with the ions held, on the structure from r²SCAN", "program": "dft", "known_error": "In our tests of HSE06 on 19 crystals without moments, the electronic permittivity was typically 2% from the measured one, and at worst 35% too low."}, "notes": ["The indices and the reflectance, at normal incidence, hold well below the gap and above the vibrations, and the polarisability is by Clausius and Mossotti's relation. A single permittivity is a mean over directions, and the single index and the reflectance follow from the mean electronic permittivity. The principal indices are listed lowest first, and the birefringence is their spread.", "Tensors have x along a and y in the plane of a and b, and a Born tensor is that of the atom at its site's listed position, with a row for each direction of the field. An element's sites are numbered in the structure's order.", "The structure's stability wasn't tested in HSE06.", "The remaining notes are on the crystal's structure and ground state.", "The gap in r²SCAN is typically 20 to 30% too narrow, by our tests."], "structure": {"cell": {"a": 3.695, "b": 6.698, "c": 6.224}, "sites": [["Cd", "2a", 0, 0.1755, 0], ["Be", "2b", 0.5, 0.3453, 0.4942], ["S", "2a", 0, 0.193, 0.4058], ["S", "2b", 0.5, 0.3787, 0.8335]], "relaxed_in": "r²SCAN", "starting_structure": "a calculated one from the Alexandria database"}, "values": {"electronic_permittivity": 5.15, "refractive_index": 2.27, "principal_refractive_indices": [2.222, 2.288, 2.298], "birefringence": 0.077, "reflectance_below_the_gap": 0.151, "electronic_polarisability_Å3_per_formula_unit": 10.7, "electronic_permittivity_tensor": [[4.94, 0, 0], [0, 5.28, 0], [0, 0, 5.23]], "born_charges_e": [{"site": "Cd", "mean": 2.12, "tensor": [[1.91, 0, 0], [0, 2.23, -0.12], [0, 0.04, 2.23]]}, {"site": "Be", "mean": 1.8, "tensor": [[1.91, 0, 0], [0, 1.64, -0.13], [0, 0.08, 1.86]]}, {"site": "S1", "mean": -1.96, "tensor": [[-2.13, 0, 0], [0, -1.89, -0.12], [0, -0.05, -1.86]]}, {"site": "S2", "mean": -1.97, "tensor": [[-1.69, 0, 0], [0, -1.98, -0.19], [0, -0.21, -2.23]]}]}, "ground_state": {"method": "r²SCAN", "program": "dft", "energy_above_hull_meV_per_atom": 63, "magnetic_order": "none"}, "run_times": {"this_property": ["HSE06 single point (8 atoms, 45 k-points): 14 s on 16 vCPUs (Intel Xeon).", "HSE06 DFPT permittivity and Born charges with their ground state (8 atoms, 45 k-points, further k-points of its own for the field's response): 2.5 min on 16 vCPUs (Intel Xeon).", "Together these used 44 vCPU-minutes."]}}